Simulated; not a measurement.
{"formula": "AgCrSnS4", "space_group": "Imma", "property": "Mössbauer parameters", "of": {"nucleus": "119Sn"}, "method": {"name": "r²SCAN", "program": "dft", "known_error": "In our tests its isomer shifts missed 27 measured ones by 0.12 mm/s on average, and its splittings were typically a quarter off, and too large for tin(II)."}, "notes": ["The parameters are for atoms at rest. Velocities are for the γ ray of 23.87 keV. The splitting has the sign of eQVzz, for the excited level's tabulated quadrupole moment Q of −132 mb (Stone, IAEA, INDC(NDS)-0833, 2021).", "The hyperfine field rests on the calculated magnetic order, leaves out its orbital and dipolar parts, and isn't given as a value. At Sb in Pd₂MnSb it was 15% too large (Phys. Rev. C 13, OSTI 7362589).", "The isomer shift is against CaSnO₃ or SnO₂, from the density at the nucleus by a straight line that is fitted to the measured shifts of 27 sites. How well it ranks similar crystals hasn't been tested.", "Spin–orbit coupling is left out, which can move the gradients at and beside Sn. In our tests it moved some heavy elements' by next to nothing, and Bi's in Bi₂Se₃ by over half.", "The gradients are those of the magnetic state, whose order, uneven filling of the orbitals or slight distortion can give a site a gradient or an asymmetry that the structure's symmetry forbids.", "The remaining notes are on the crystal's structure and ground state.", "r²SCAN can choose the wrong magnetic order, or give one to a crystal that really has none."], "caution": "The crystal's structure or ground state is in some doubt; see the notes after the results.", "values": {"sites": {"Sn": {"isomer_shift_mm_per_s": 1.31, "quadrupole_splitting_mm_per_s": 0.33, "Vzz_1e21_V_per_m2": -3.98, "asymmetry": 0.3, "Vzz_axis": "at 24° to its shortest bond (to S)", "contact_hyperfine_field_T": null}}}, "structure": {"cell": {"a": 7.307, "b": 7.547, "c": 10.439}, "sites": [["Ag", "4e", 0, 0.25, 0.6419], ["Cr", "4c", 0.25, 0.25, 0.25], ["Sn", "4a", 0, 0, 0], ["S", "8h", 0, 0.0354, 0.2434], ["S", "8i", 0.2403, 0.25, 0.0166]], "relaxed_in": "r²SCAN", "starting_structure": "a calculated one from the Materials Project"}, "ground_state": {"method": "r²SCAN", "program": "dft", "energy_above_hull_meV_per_atom": 0, "magnetic_order": "antiferromagnetic"}, "notes_on_the_results": {"notes": ["At Sn the calculation gives a contact hyperfine field of zero.", "By Löwdin's projections, Sn's valence shell holds 1.22 s and 1.94 p electrons, of which the p orbital along the axis of Vzz holds 0.66 electrons, and the two across it 0.64 each on average. These counts move charge from anions to cations, so they compare only between sites with like neighbours, and to about 0.03 electron. In our tests an imbalance of under 0.2 electron followed the gradient poorly. In a few test crystals an s electron was worth about +3.6 mm/s of shift, and a p electron −0.4.", "The remaining notes are on the crystal's structure and ground state.", "Without a U, the gap in r²SCAN of a compound with moments on an open d shell can be several times too narrow."]}, "run_times": {"this_property": ["r²SCAN single point with electric field gradients (28 atoms, 72 k-points, spin-polarised): 29 s on 16 vCPUs (AMD EPYC).", "r²SCAN single point (28 atoms, 72 k-points, spin-polarised): 36 s on 16 vCPUs (AMD EPYC).", "Together these used 17 vCPU-minutes."]}}